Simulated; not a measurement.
{"formula": "Cu2ZnGeTe2S2", "space_group": "C2", "property": "Seebeck coefficient against doping and temperature", "of": {"carriers": "holes"}, "method": {"name": "Boltzmann equation at a constant relaxation time, on HSE06's bands with spin–orbit coupling, as our own script fitted them to its levels and r²SCAN's", "program": "The DFT code and BoltzTraP2 26.3.1", "known_error": "In our tests on 16 doped crystals with gaps under 1 eV in r²SCAN, it missed 66 measured coefficients by 20 μV/K in the median, and nine in ten by under 70."}, "notes": ["BoltzTraP2 interpolated the bands from 593 k-points that symmetry leaves distinct, and misses further points near the edges by about 2 meV.", "Each mass is that of one parabolic band with as many holes and the same conductivity or Seebeck coefficient. Those are of the holes alone, and count the undoped crystal's own among them.", "The values without an axis are for grains of all orientations side by side. In so low a symmetry the axes are the conductivity's principal ones, which are found anew at each doping and temperature.", "While one sign of carrier conducts, the coefficient depends on how the relaxation time changes with energy, and not on its length. The second set of values has scattering in proportion to the density of states, which in doped crystals missed measurements by more, nearly always falling short, and sometimes had the wrong sign.", "Doping only moves the Fermi level in the static crystal's bands, which is crude at 10²¹ per cm³. Phonon drag and polarons are left out, and whether the crystal can be so doped or so heated isn't calculated.", "The remaining notes are on the crystal's structure and ground state.", "r²SCAN puts Cu's and Ag's filled d levels too high, so such a compound's gap is typically 0.6 to 1.1 eV too narrow, and can close."], "caution": "Some of these results are doubtful; see the notes after them.", "structure": {"cell": {"a": 12.555, "b": 5.648, "c": 5.645, "beta": 115.85}, "sites": [["Cu", "4c", 0.2497, 0, 0.3055], ["Zn", "2a", 0, 0.5293, 0], ["Ge", "2b", 0, 0.964, 0.5], ["Te", "4c", 0.1364, 0.2413, 0.8805], ["S", "4c", 0.1242, 0.7493, 0.378]], "relaxed_in": "r²SCAN", "starting_structure": "a calculated one from the Open Quantum Materials Database"}, "values": {"net_doping_per_cm3": [1e+18, 1e+19, 1e+20, 1e+21], "seebeck_coefficient_microvolt_per_K": {"300 K": [467, 281, 137, 54], "600 K": [607, 411, 230, 105], "900 K": [556, 488, 299, 143]}, "seebeck_coefficient_with_scattering_by_density_of_states_microvolt_per_K": {"300 K": [357, 176, 69, 0], "600 K": [494, 301, 136, 26], "900 K": [255, 372, 193, 56]}, "seebeck_coefficient_by_axis_microvolt_per_K": {"best conducting": {"300 K": [455, 271, 137, 55], "600 K": [606, 410, 232, 108], "900 K": [558, 490, 302, 146]}, "second": {"300 K": [468, 281, 136, 54], "600 K": [603, 407, 226, 111], "900 K": [544, 485, 301, 151]}, "third": {"300 K": [483, 292, 137, 53], "600 K": [612, 416, 234, 95], "900 K": [568, 488, 294, 131]}}, "conductivity_over_relaxation_time_1e18_per_ohm_m_s": {"300 K": [0.045, 0.44, 3.9, 34], "600 K": [0.039, 0.39, 3.8, 33], "900 K": [0.04, 0.36, 3.5, 31]}, "conductivity_over_relaxation_time_by_axis_1e18_per_ohm_m_s": {"best conducting": {"300 K": [0.051, 0.48, 4.1, 36], "600 K": [0.042, 0.41, 4.0, 35], "900 K": [0.043, 0.38, 3.7, 33]}, "second": {"300 K": [0.046, 0.44, 4.0, 33], "600 K": [0.039, 0.39, 3.8, 33], "900 K": [0.04, 0.35, 3.4, 31]}, "third": {"300 K": [0.04, 0.39, 3.7, 33], "600 K": [0.037, 0.37, 3.6, 31], "900 K": [0.038, 0.34, 3.3, 28]}}, "undoped_seebeck_coefficient_microvolt_per_K": {"600 K": -378, "900 K": -237}, "undoped_seebeck_coefficient_with_scattering_by_density_of_states_microvolt_per_K": {"600 K": -658, "900 K": -456}, "undoped_seebeck_coefficient_by_axis_microvolt_per_K": {"best conducting": {"600 K": -378, "900 K": -280}, "second": {"600 K": -434, "900 K": -240}, "third": {"600 K": -310, "900 K": -180}}, "undoped_conductivity_over_relaxation_time_1e18_per_ohm_m_s": {"600 K": 0.00058, "900 K": 0.024}, "undoped_conductivity_over_relaxation_time_by_axis_1e18_per_ohm_m_s": {"best conducting": {"600 K": 0.00061, "900 K": 0.026}, "second": {"600 K": 0.00061, "900 K": 0.026}, "third": {"600 K": 0.00051, "900 K": 0.021}}, "undoped_carriers_of_each_sign_per_cm3": {"600 K": 4200000000000000.0, "900 K": 2.1e+17}, "fermi_level_below_the_valence_band_top_eV": {"300 K": [-0.07, 0.0, 0.09, 0.28], "600 K": [-0.21, -0.09, 0.05, 0.26], "900 K": [-0.38, -0.21, -0.02, 0.23]}, "conductivity_mass_in_electron_masses": {"300 K": [0.62, 0.64, 0.71, 0.83], "600 K": [0.72, 0.72, 0.75, 0.86], "900 K": [0.79, 0.79, 0.81, 0.92]}, "seebeck_mass_in_electron_masses": {"300 K": [0.82, 0.87, 1.2, 1.8], "600 K": [1.2, 1.2, 1.3, 1.9], "900 K": [1.5, 1.5, 1.6, 1.9]}, "highest_power_factor_over_relaxation_time_1e10_W_per_m_K2_s": {"300 K": 9.9, "600 K": 36, "900 K": 63}, "doping_at_that_power_factor_per_cm3": {"300 K": 1e+21, "600 K": 1e+21, "900 K": 1e+21}, "seebeck_coefficient_at_that_power_factor_microvolt_per_K": {"300 K": 54, "600 K": 105, "900 K": 143}, "with_a_coefficient_of_at_least_100_microvolt_per_K": {"highest_power_factor_over_relaxation_time_1e10_W_per_m_K2_s": {"300 K": 8.4}, "doping_at_that_power_factor_per_cm3": {"300 K": 2e+20}, "seebeck_coefficient_at_that_power_factor_microvolt_per_K": {"300 K": 100}}, "gap_of_these_bands_eV": 0.93}, "ground_state": {"method": "r²SCAN", "program": "dft", "energy_above_hull_meV_per_atom": 58, "magnetic_order": "none"}, "notes_on_the_results": {"notes": ["The bands are r²SCAN's, corrected by a fit to HSE06's own levels at 40 k-points. Near the edges the fit misses a point that is left out of it by about 7 meV, on average.", "The bands have a gap of 0.93 eV, against a gap of 0.33 eV in r²SCAN with spin–orbit coupling. HSE06 was made self-consistent on a thin k-mesh, which can widen a narrow gap by about 0.05 eV.", "Within 0.3 eV of their top, the valence bands have maxima at Γ (one valley).", "The undoped crystal's own electrons and holes change the coefficient by 10 μV/K or more up to 10¹⁸ per cm³ at 900 K, and the second set's often at heavier doping and lower temperature too. Those values hang on the gap, and on giving electrons and holes the same relaxation time.", "The undoped values hang on the gap, and the coefficient above all on the assumption that electrons and holes have the same relaxation time. At 600 K they hold only for a perfect crystal, since a real one's defects can outnumber so few carriers. At 300 K the gap is too wide for the sums to give them.", "The highest power factor is sought among the dopings of 10¹⁷ to 10²¹ per cm³ that give the coefficient the carriers' own sign, and leave the Fermi level within 0.5 eV of the gap. At 300, 600 and 900 K it is still rising at one of those limits. At 300 K its coefficient is under 100 μV/K in size, so the carriers' own conduction of heat would leave a poor thermoelectric."]}, "run_times": {"this_property": ["r²SCAN+SOC single point with band energies, 10 runs (8 atoms, 96 k-points): from 15 s (bands at 9 k-points) to 44 s (bands at 125 k-points) on 16 vCPUs (AMD EPYC), summing to 4.4 min.", "Gaussian-process model of a hybrid's correction to the bands, 3 runs: 3 s each on 4 vCPUs (AMD EPYC), summing to 9 s.", "HSE06+SOC single point with band energies, 2 runs (8 atoms, 24 k-points, light settings): 78 s (bands at 13 k-points) and 2.0 min (bands at 18 k-points) on 16 vCPUs (AMD EPYC).", "BoltzTraP2, band interpolation and Boltzmann transport (8 atoms, 8 bands, 593 irreducible k-points): 31 s on 4 vCPUs (AMD EPYC).", "BoltzTraP2, band interpolation and search for valleys (8 atoms, 8 bands, 593 irreducible k-points): 30 s on 4 vCPUs (AMD EPYC).", "Together these used 2.1 vCPU-hours."]}}